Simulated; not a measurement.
{"formula": "CdGa4P4S", "space_group": "R3m", "property": "point defect", "of": {"defect": "Sm on Cd's site"}, "method": {"name": "HSE06 supercell at one k-point, with the atoms held where r²SCAN left them after a search in PBEsol, and corrected for its size, with the 4f electrons of Sm held in the core, as many as Sm³⁺ has", "program": "VASP 6.6.1, with our DFT code for the band gap and the permittivities, and pydefect 0.10.1 for the correction", "known_error": "This sort of defect wasn't checked systematically, but donors' levels deeper than 0.1 eV were 0.3 eV from measured ones on average, and anion vacancies' 0.5 eV; any level at which the 4f shell of Sm gains or loses an electron is missing, and so is any charge that needs one."}, "notes": ["Charges from +1 to −1 were calculated, in a supercell of 70 atoms whose images lie 10.3 Å apart. There, at one mean-value k-point, away from Γ, VASP relaxed ten defect structures with PBEsol, and then, with r²SCAN, the best at each charge that the defect held. A relaxation stops, often at its first step in the second functional, once it is predicted to gain under 4 meV more in the first or 8 meV in the second, and that gain is counted. One that runs out of steps may have up to 50 meV left. The size correction (after Kumagai and Oba) uses a static permittivity of 11.1 to 11.2 by axis.", "Only the nearest neighbours are listed, so longer bonds may be left out.", "A shallow level's depth isn't the hybrid's own, since the model takes its mass and permittivity from the study in r²SCAN.", "The remaining notes are on the crystal's structure and ground state.", "The gap in r²SCAN is typically 20 to 30% too narrow, by our tests."], "caution": "Some of these results are doubtful; see the notes after them.", "structure": {"cell": {"a": 3.885, "c": 48.454}, "sites": [["Cd", "3a", 0, 0, 0], ["Ga", "3a", 0, 0, 0.1969], ["Ga", "3a", 0, 0, 0.4007], ["Ga", "3a", 0, 0, 0.5947], ["Ga", "3a", 0, 0, 0.7988], ["P", "3a", 0, 0, 0.0516], ["P", "3a", 0, 0, 0.2459], ["P", "3a", 0, 0, 0.4497], ["P", "3a", 0, 0, 0.8478], ["S", "3a", 0, 0, 0.6421]], "relaxed_in": "r²SCAN", "starting_structure": "a calculated one, made by putting other elements into a structure from the Materials Project or the Crystallography Open Database and relaxing it with the learned potential PET-OMat"}, "values": {"host_band_gap_eV": 2.36, "stable_charges": [1, 0], "transition_levels": [{"charges": "+1/0", "above_valence_band_eV": 2.34, "below_conduction_band_eV": 0.02, "kind": "shallow donor"}]}, "ground_state": {"method": "r²SCAN", "program": "our DFT code", "energy_above_hull_meV_per_atom": 21, "magnetic_order": "none"}, "notes_on_the_results": {"notes": ["VASP then ran HSE06 on two of the defect's structures and on the perfect cell, with the atoms held. Those are the states that were stable in r²SCAN or might become so, and the hybrid hasn't tested any other charge. The valence-band top is the perfect cell's highest level, moved by r²SCAN's step from its k-point to the true top, and the gap of 2.4 eV is HSE06's by our DFT code.", "As the Fermi level rises through the gap, the defect's charge goes from +1 to 0. (+1/0) is shallow: no deeper state of its electron was found, and a hydrogen-like model with a calculated band mass of 0.2 free-electron masses binds it by roughly 0.022 eV. No negative state was found to be stable in the gap.", "Counting from the valence-band top, the study from r²SCAN's energies, in the same gap, has (+1/0) shallow, about 0.022 eV from the conduction-band bottom by a hydrogen-like model.", "At a charge of +1, it has 3 S at 2.61 Å and 1 P at 2.74 Å, where Cd had 1 P at 2.50 Å and 3 S at 2.54 Å.", "In HSE06 some of the charge is in a band at a charge of 0, so that state is left out.", "The 4f electrons of Sm are held in the core, so any band edge, level or trapping that they would bring is left out. At a charge of −1 the extra electrons spread widely from each of the search's usual starting structures that settled in PBEsol, whose conduction band lies too low. So four distorted starting structures were relaxed again at a k-point where that band lies 0.34 eV higher. None gave a settled structure with those electrons localised in the gap. A DX centre isn't ruled out.", "These further numbers aren't settled. A state at a charge of 0 isn't counted, since some of the charge is in a band. If it is counted, then by HSE06's own states, at +1 and 0, (+1/0) lies 0.19 eV below the conduction-band bottom. The energy of so spread an electron depends on the cell. At its one k-point, the perfect crystal's lowest empty level lies 0.12 eV above the conduction-band bottom, and the electron gains up to 0.09 eV by exchange with itself."]}, "run_times": {"this_property": ["Our DFT code, r²SCAN single point (10 atoms, 49 k-points): 6 s on 4 vCPUs (Intel Xeon Platinum 8375C).", "Our DFT code, HSE06 single point with band energies (10 atoms, 49 k-points, bands at 1 k-point): 39 s on 16 vCPUs (AMD EPYC).", "Our DFT code, r²SCAN single point with band energies (10 atoms, 121 k-points, bands at 4 k-points): 23 s on 4 vCPUs (Intel Xeon Platinum 8259CL).", "Our DFT code, r²SCAN DFPT Γ-point phonons, permittivity and Born charges with their ground state (10 atoms, 100 k-points, 675-point k-mesh for the density and further k-points of its own for the field's response): 76 s on 16 vCPUs (Intel Xeon).", "pydefect, finite-size charge corrections, 10 runs: 3 s each on 4 vCPUs (AMD EPYC), summing to 30 s.", "Its runs, timed or not, include those on the perfect crystal, and the semilocal search for the defect's structures."]}}